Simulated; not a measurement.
{"formula": "BaCu2Au9", "space_group": "I4_1/amd", "property": "electric field gradients and quadrupole couplings", "method": {"name": "r²SCAN", "program": "dft", "known_error": "These runs use's own PAW data, which differ from the ground state's."}, "notes": ["The gradients are for atoms at rest. Vzz is the tensor's principal value of largest size. A coupling is the size of eQVzz/h, for the isotope's tabulated quadrupole moment Q (Stone, IAEA, INDC(NDS)-0833, 2021). A site's number counts its element's sites in the structure's order.", "Spin–orbit coupling is left out, which can move the gradients at and beside Au. In our tests it moved some heavy elements' by next to nothing, and Bi's in Bi₂Se₃ by over half."], "caution": "Some of these results are doubtful; see the notes after them.", "values": {"sites": {"Ba": {"Vzz_1e21_V_per_m2": 0.38, "asymmetry": 0.0, "isotope": "137Ba", "quadrupole_coupling_size_MHz": 2.15, "highest_NQR_line_MHz": 1.08}, "Cu": {"Vzz_1e21_V_per_m2": 2.67, "asymmetry": 0.29, "isotope": "63Cu", "quadrupole_coupling_size_MHz": 14.2, "highest_NQR_line_MHz": 7.2}, "Au1": {"Vzz_1e21_V_per_m2": 14.7, "asymmetry": 0.0, "Vzz_axis": "along c", "isotope": "197Au", "quadrupole_coupling_size_MHz": 195, "highest_NQR_line_MHz": 97.3}, "Au2": {"Vzz_1e21_V_per_m2": -12.2, "asymmetry": 0.85, "Vzz_axis": "at 42° to its shortest bond (to Cu)", "isotope": "197Au", "quadrupole_coupling_size_MHz": 162, "highest_NQR_line_MHz": 90.1}}}, "structure": {"origin_choice": 2, "cell": {"a": 11.209, "c": 7.225}, "sites": [["Ba", "4a", 0, 0.75, 0.125], ["Cu", "8d", 0, 0, 0.5], ["Au", "4b", 0, 0.25, 0.375], ["Au", "32i", 0.121, 0.0465, 0.1892]], "relaxed_in": "r²SCAN", "starting_structure": "a calculated one from the Alexandria database"}, "ground_state": {"method": "r²SCAN", "program": "dft", "energy_above_hull_meV_per_atom": 15, "magnetic_order": "none"}, "notes_on_the_results": {"notes": ["By Löwdin's projections in the DFT code, Au1's d orbitals hold 9.77 electrons, and dxy + dx²−y² − (dxz + dyz)/2 − dz² is 0.00, with z along the axis of Vzz; Au2's d orbitals hold 9.76 electrons, and dxy + dx²−y² − (dxz + dyz)/2 − dz² is +0.02, with z along the axis of Vzz. These counts move charge from anions to cations, so they compare only between sites with like neighbours, and to about 0.03 electron. A positive imbalance makes Vzz more positive, but uneven p orbitals, which aren't counted, often outweigh it.", "The gradient at Au1 and Au2 is less sure than the known error says. Those of linear gold(I) were 11 to 38% too small, and those of square-planar gold(III) up to 1.9 mm/s off, most of all where the measured one is near zero.", "At Ba and Cu, a coarser mesh of k-points may change the gradient by up to a quarter, or by 0.04 × 10²¹ V/m² where it is small.", "Where the asymmetry is near 1, Vzz's sign and axis say little."]}, "run_times": {"this_property": ["r²SCAN single point with electric field gradients (24 atoms, 384 k-points): 3.9 min on 4 vCPUs (Intel Xeon).", "r²SCAN single point with electric field gradients on a coarser k-mesh as a check (24 atoms, 256 k-points): 2.6 min on 4 vCPUs (Intel Xeon).", "r²SCAN single point (24 atoms, 256 k-points): 66 s on 16 vCPUs (Intel Xeon).", "Together these used 43 vCPU-minutes."]}}